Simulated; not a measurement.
{"formula": "YAg2AsSe4", "space_group": "P2/m", "property": "band gap", "method": {"name": "HSE06, without phonons or spin–orbit coupling, but for the values that name the coupling", "program": "dft", "known_error": "In our tests on 80 compounds of Cu or Ag, HSE06 missed the measured gap by 0.35 eV on average, and was usually too narrow."}, "notes": ["The change that spin–orbit coupling makes to the gap is from HSE06 made self-consistent with it.", "Coordinates of k are in the reciprocal axes of the conventional cell."], "values": {"band_gap_eV": 0.32, "gap_type": "indirect", "valence_top_at": "zone-boundary point k = (0, 0.5, 0)", "conduction_bottom_at": "zone-boundary point k = (0.5, 0, 0)", "least_direct_gap_eV": 0.72, "least_direct_gap_at": "zone-boundary point k = (0, 0, 0.5)", "band_gap_with_spin_orbit_eV": 0.31, "least_direct_gap_with_spin_orbit_eV": 0.68}, "structure": {"cell": {"a": 6.911, "b": 4.034, "c": 6.998, "beta": 110.17}, "sites": [["Ag", "1a", 0, 0, 0], ["Ag", "1f", 0, 0.5, 0.5], ["Y", "1e", 0.5, 0.5, 0], ["As", "1g", 0.5, 0, 0.5], ["Se", "2m", 0.259, 0, 0.7404], ["Se", "2n", 0.2592, 0.5, 0.2618]], "relaxed_in": "r²SCAN", "starting_structure": "a calculated one from the Alexandria database"}, "ground_state": {"method": "r²SCAN", "program": "dft", "energy_above_hull_meV_per_atom": 80, "band_gap_eV": 0.07, "magnetic_order": "none"}, "run_times": {"this_property": ["HSE06 single point with band energies, 4 runs (8 atoms): from 15 s (54 k-points, bands at 5 k-points) to 31 s (80 k-points, bands at 5 k-points) on 16 vCPUs (AMD EPYC), summing to 92 s.", "HSE06 single point, 2 runs (8 atoms): 12 s (80 k-points) and 14 s (54 k-points) on 16 vCPUs (AMD EPYC).", "r²SCAN+SOC single point with band energies (8 atoms, 60 k-points, with a search for the band edges over many further k-points): 15 s on 16 vCPUs (AMD EPYC).", "HSE06+SOC single point with band energies, 2 runs (8 atoms, 54 k-points): 2.0 min (bands at 3 k-points) and 2.6 min (bands at 5 k-points) on 16 vCPUs (AMD EPYC).", "Together these used 1.8 vCPU-hours."]}}